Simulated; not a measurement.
{"guest": "Cl", "face": "Pd(111)", "about": "Cl on the face and between the atoms under it. That bears on whether it gathers at the face of a growing film of Pd, or is buried in it.", "coverage": "1 Cl atom in the cell, or 1.7 on each nm²", "method": "Plane-wave PAW DFT in VASP 6.6.1, with its usual datasets at 450 eV. rev-vdW-DF2 made the structures, from the proposals of the learned potential PET-MAD. RPBE, BEEF-vdW and r²SCAN+rVV10 are single points on those, with all lengths scaled to each one's own lattice. The face is an ideal one, in a small cell with no other defect, and energies are electronic unless they say otherwise. The slab is Pd54, 11.3 Å thick with its lowest 18 atoms held, in a cell of 0.60 nm² by 24.8 Å. Its k-mesh is 3×3 for structures and 4×4 shifted for energies, which are extrapolated from a Gaussian smearing of 0.2 eV, and have a dipole correction. The slab's runs have no spin, and each state was tested for a magnet from one start in rev-vdW-DF2. Against rev-vdW-DF2's, lengths are +1.8% in RPBE, +1.8% in BEEF-vdW, -0.3% in r²SCAN+rVV10. A depth is measured from the surface that a ball of radius 4 Å traces as it rolls over the film's nuclei. An atom is on the face where that is negative, shallow down to 2.15 Å, and deep from there to 4.3 Å.", "search": "PET-MAD relaxed 54 starts of the atom, on the face and under it, and found 4 minima that leave the other atoms on their sites. DFT relaxed the lowest few of each zone, and also started in up to three shallow holes where PET-MAD has no minimum. A zone's state is the lowest that ended there. Any structure in which whole planes of the film had slid was set aside, even if lower, since these values are for the unfaulted film.", "known_errors": ["Our check against measurements, mostly quoted ones, had only lone atoms in pure metals, with no halogen and only two on a lattice site. It added the interstitials' zero-point energies. For the deepest H's energy against the enthalpy of solution in the bulk, in 14 cases (H), rev-vdW-DF2 was off by a mean 0.11 eV (24% of their mean size), and by 21% in the changes between them, which met our mark. The first figure is 42% in RPBE, 52% in BEEF-vdW and 23% in r²SCAN+rVV10. For the face's state against the deepest, beside the enthalpy of segregation, in 15 cases (C, S, Si and H), rev-vdW-DF2 was off by a mean 0.29 eV (23% of their mean size), and by 56% in the changes between them, which missed our mark. The first figure is 25% in RPBE, 25% in BEEF-vdW and 30% in r²SCAN+rVV10. Those on a lattice site were off by 0.70 eV (50%) and 0.75 eV (79%), against measurements that we had marked beforehand as weak.", "In random samples, the differences between a case's states and tops moved by a mean 0.01 eV (1% of their mean size) and at most 0.10 eV, in 174 cases, with two more k-points each way in rev-vdW-DF2. Lone atoms' formation energies then moved by a mean 0.01 eV (1% of their mean size) and at most 0.14 eV, in 171 cases. The Bader charges' grid wasn't tested.", "Our DFT code, a second code with its own datasets, differed on the energies between states and tops by a mean 0.02 eV (1% of their mean size) and at most 0.14 eV, in 122 cases, and in r²SCAN+rVV10 by a mean 0.02 eV (1% of their mean size) and at most 0.15 eV, in 122 cases. It didn't repeat the formation energies.", "On lattice sites, a larger slab moved those differences in rev-vdW-DF2 by a mean 0.11 eV (13% of their mean size) and at most 0.53 eV, in 18 cases, and the formation energies by a mean 0.09 eV (5% of their mean size) and at most 0.59 eV, in 20 cases.", "Between the atoms, a larger slab moved those differences in rev-vdW-DF2 by a mean 0.08 eV (4% of their mean size) and at most 0.37 eV, in 9 cases, and the formation energies by a mean 0.05 eV (4% of their mean size) and at most 0.20 eV, in 9 cases.", "With three times the starts, on the same potential, 1 of 119 states and 1 of 15 tops were new or over 0.05 eV lower."], "states": {"on the face": {"formation_energy_eV": {"from": "HCl less ½ H2, in the gas", "rev-vdW-DF2": -1.01, "RPBE": -0.49, "BEEF-vdW": -0.77, "r²SCAN+rVV10": -1.15, "range": "0.66 eV, 77% of their mean size", "signs": "agree"}, "in_rev-vdW-DF2": {"depth_Å": -2.13, "height_over_the_clean_face's_outermost_atoms_Å": 1.79, "nearest_neighbours_Å": {"Pd": [2.43, 2.43, 2.43]}, "bader_charge_e": -0.33, "largest_move_of_a_film_atom_Å": 0.06, "strain_energy_of_the_film_without_its_guests_on_the_structures_mesh_eV": 0.06, "wavenumbers_cm-1": "119 124 216", "it_and_its_neighbours_Å": "Cl 0.00 0.00 1.79; Pd 1.43 0.83 0.01; Pd 0.00 -1.65 0.01; Pd -1.43 0.83 0.01"}}, "shallow": "No minimum was found that leaves the other atoms on their sites. DFT's starts there ended 2 on the face. The lowest structure at that depth, with one of the film's atoms moved by over 1.5 Å, lies +4.05 eV from the state on the face, in rev-vdW-DF2 on the structures' mesh.", "deep": "No minimum was found that leaves the other atoms on their sites. DFT's starts there ended 2 with one of the film's atoms moved by over 1.5 Å."}, "run_times": ["rev-vdW-DF2 single points on a crystal at several volumes in VASP (1 atoms): 374 s on 16 vCPUs (AMD EPYC).", "RPBE single points on a crystal at several volumes in VASP (1 atoms): 25 s on 16 vCPUs (AMD EPYC).", "BEEF-vdW single points on a crystal at several volumes in VASP (1 atoms): 225 s on 16 vCPUs (Intel Xeon).", "r²SCAN+rVV10 single points on a crystal at several volumes in VASP (1 atoms): 84 s on 16 vCPUs (AMD EPYC).", "a search with the learned potential PET-MAD, 3 runs (54 to 55 atoms): 17 to 229 s each on 16 vCPUs (AMD EPYC, Intel Xeon).", "rev-vdW-DF2 relaxation of a slab in VASP, with the learned potential PET-MAD choosing the steps, 8 runs (54 to 55 atoms): 605 to 4,467 s each on 16 vCPUs (AMD EPYC, Intel Xeon).", "rev-vdW-DF2 single point on a slab in VASP, with Bader's charges by critic2, 3 runs (54 to 55 atoms): 653 to 799 s each on 16 vCPUs (AMD EPYC, Intel Xeon).", "RPBE, BEEF-vdW and r²SCAN+rVV10 single points on a slab in VASP, 2 runs (54 to 55 atoms): 1,892 to 3,316 s each on 16 vCPUs (AMD EPYC, Intel Xeon).", "rev-vdW-DF2 test for spin in VASP (54 atoms): 1,573 s on 16 vCPUs (AMD EPYC).", "rev-vdW-DF2 test for spin, force constants of a guest, and single point without it in VASP, 2 runs (55 atoms): 2,793 to 2,925 s each on 16 vCPUs (AMD EPYC, Intel Xeon).", "rev-vdW-DF2 relaxation of a molecule, and its single points in four functionals, in VASP, 2 runs (2 atoms): 132 to 182 s each on 16 vCPUs (AMD EPYC)."]}